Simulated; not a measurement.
{"formula": "Ta3Ru5B2", "space_group": "P4/mbm", "property": "Seebeck coefficient against doping and temperature", "of": {"carriers": "holes"}, "method": {"name": "Boltzmann equation at a constant relaxation time, on HSE06's bands with spin–orbit coupling, as our own script fitted them to its levels and r²SCAN's", "program": "The DFT code and BoltzTraP2 26.3.1", "known_error": "In our tests on five undoped semimetals at 300 K, it had the wrong sign in two, and missed the measured coefficients by 8 to 79 μV/K, while it gave another, Fe₂VAl, a false gap of about 1 eV. In later tests with the DFT code on ScAs and WSi₂, whose bands overlap by over 1 eV, it had the right signs, and missed their small coefficients by up to 7 μV/K. Our only test on a doped crystal whose bands overlap by over 0.1 eV in r²SCAN was Cu₃SbSe₄, which is really a semiconductor, and there it missed measured coefficients by up to 370 μV/K. Our checks add no k-points between the lines that a note describes, so a value can occasionally be off by several times what they show, above all where many bands cross near an edge, as in a supercell."}, "notes": ["Each mass is that of one parabolic band with as many holes and the same conductivity or Seebeck coefficient. Those are of the holes alone, and count the undoped crystal's own among them. The Seebeck mass is null where no such band was found.", "While one sign of carrier conducts, the coefficient depends on how the relaxation time changes with energy, and not on its length. The second set of values has scattering in proportion to the density of states, which in doped crystals missed measurements by more, nearly always falling short, and sometimes had the wrong sign. Among undoped semimetals it had the measured sign in CoSi, NbP, NbAs, TaAs and ScAs, but on r²SCAN's bands not in Fe₂VAl.", "Doping only moves the Fermi level in the static crystal's bands, which is crude at 10²¹ per cm³. Phonon drag and polarons are left out, and whether the crystal can be so doped or so heated isn't calculated."], "caution": "Some of these results are doubtful; see the notes after them.", "structure": {"cell": {"a": 9.395, "c": 2.994}, "sites": [["Ta", "2a", 0, 0, 0], ["Ta", "4g", 0.1763, 0.6763, 0], ["Ru", "2c", 0, 0.5, 0.5], ["Ru", "8j", 0.0712, 0.2182, 0.5], ["B", "4g", 0.3787, 0.8787, 0]], "relaxed_in": "r²SCAN", "starting_structure": "a calculated one from the Materials Project"}, "values": {"net_doping_per_cm3": [1e+18, 1e+19, 1e+20, 1e+21], "seebeck_coefficient_microvolt_per_K": {"300 K": [-6, -6, -6, -8], "600 K": [-10, -10, -10, -10], "900 K": [-10, -10, -11, -8]}, "seebeck_coefficient_with_scattering_by_density_of_states_microvolt_per_K": {"300 K": [-10, -10, -10, -16], "600 K": [-22, -22, -22, -31], "900 K": [-28, -29, -30, -40]}, "seebeck_coefficient_by_axis_microvolt_per_K": {"a": {"300 K": [14, 14, 14, 7], "600 K": [28, 28, 28, 33], "900 K": [49, 49, 49, 59]}, "c": {"300 K": [-8, -8, -8, -10], "600 K": [-13, -13, -14, -15], "900 K": [-16, -16, -16, -16]}}, "conductivity_over_relaxation_time_1e18_per_ohm_m_s": {"300 K": [170, 170, 170, 150], "600 K": [170, 170, 170, 150], "900 K": [170, 170, 170, 160]}, "conductivity_over_relaxation_time_by_axis_1e18_per_ohm_m_s": {"a": {"300 K": [21, 21, 21, 24], "600 K": [21, 21, 21, 25], "900 K": [21, 21, 21, 27]}, "c": {"300 K": [470, 470, 470, 400], "600 K": [470, 470, 460, 410], "900 K": [470, 470, 460, 420]}}, "undoped_seebeck_coefficient_microvolt_per_K": {"300 K": -6, "600 K": -10, "900 K": -10}, "undoped_seebeck_coefficient_with_scattering_by_density_of_states_microvolt_per_K": {"300 K": -10, "600 K": -22, "900 K": -28}, "undoped_seebeck_coefficient_by_axis_microvolt_per_K": {"a": {"300 K": 14, "600 K": 28, "900 K": 49}, "c": {"300 K": -8, "600 K": -13, "900 K": -16}}, "undoped_conductivity_over_relaxation_time_1e18_per_ohm_m_s": {"300 K": 170, "600 K": 170, "900 K": 170}, "undoped_conductivity_over_relaxation_time_by_axis_1e18_per_ohm_m_s": {"a": {"300 K": 21, "600 K": 21, "900 K": 21}, "c": {"300 K": 470, "600 K": 470, "900 K": 470}}, "undoped_carriers_of_each_sign_per_cm3": {"300 K": 5.2e+21, "600 K": 5.2e+21, "900 K": 5.2e+21}, "fermi_level_below_the_valence_band_top_eV": {"300 K": [1.08, 1.08, 1.09, 1.21], "600 K": [1.08, 1.08, 1.09, 1.2], "900 K": [1.07, 1.07, 1.08, 1.19]}, "conductivity_mass_in_electron_masses": {"300 K": [2.6, 2.6, 2.6, 2.8], "600 K": [2.6, 2.6, 2.6, 2.7], "900 K": [2.6, 2.6, 2.6, 2.6]}, "seebeck_mass_in_electron_masses": {"300 K": [null, null, null, null], "600 K": [null, null, null, 0.5], "900 K": [0.29, 0.29, 0.32, 0.86]}, "overlap_of_these_bands_eV": 2.23}, "ground_state": {"method": "r²SCAN", "program": "dft", "energy_above_hull_meV_per_atom": 0, "magnetic_order": "none"}, "notes_on_the_results": {"notes": ["The bands are r²SCAN's, corrected by a fit to HSE06's own levels at 60 k-points. Near the edges the fit misses a point that is left out of it by about 17 meV, on average.", "The bands have an overlap of 2.23 eV. A narrow gap or an overlap can change much with the method, and these results with it. HSE06 was made self-consistent on a thin k-mesh, which can widen a narrow gap by about 0.05 eV.", "Within 0.3 eV of their top, the valence bands have maxima at a point near k = (0.5, 0.5, 0.34) (2 valleys). Here k is in the reciprocal axes of the conventional cell. Valleys with a barrier of under 15 meV between them count as one. Where two bands cross, the interpolation can make the crossing look like a valley.", "The sums count the calculated bands' states within 1.2 eV of the band edges, with BoltzTraP2's limit on the Fermi function's argument (fd._FD_XMAX) set to 60. For the second set, our script finds the mean squared velocity at each energy in bins of 0.005 meV, on up to eight randomly shifted k-meshes.", "BoltzTraP2 interpolated the bands from 1,539 k-points that symmetry leaves distinct, and misses further points in and around the overlap by about 5 meV. The crystal's lattice planes lie up to 9.4 Å apart, so each k-point near a band edge was put on a line of 12 across the zone, at right angles to those planes. As a check, the sums were repeated with lines of half as many, and on a coarser mesh of the interpolated bands, each time with other random shifts. That changes the given tables of Seebeck coefficients and conductivities by 2% or less, with a coefficient's size taken as at least 86 μV/K and at most 500.", "If the real crystal has a gap, even HSE06 may leave it too narrow or closed, since the structure was relaxed without one, which can move the bonds that set it.", "The undoped crystal's own electrons and holes change the coefficient by 10 μV/K or more up to 10²¹ per cm³ at 300 K, up to 10²¹ at 600 K and up to 10²¹ at 900 K, and the second set's often at heavier doping and lower temperature too. Those values, of which some even have their sign reversed, hang on the overlap, and on giving electrons and holes the same relaxation time.", "The undoped values hang on the overlap, and the coefficient above all on the assumption that electrons and holes have the same relaxation time.", "The values without an axis are for grains of all orientations side by side. It can conduct under 5% as well in the plane of a and b as it does at best, so the coefficient there is of little use, and a few carriers of the other sign can set it.", "No doping that was calculated gives the coefficient the carriers' own sign, so they have no power factor."]}, "run_times": {"this_property": ["r²SCAN+SOC single point with band energies, 22 runs (20 atoms, 224 k-points): from 34 s (bands at 6 k-points) to 73 s (bands at 54 k-points) on 16 vCPUs (AMD EPYC), summing to 21 min.", "Gaussian-process model of a hybrid's correction to the bands, 5 runs: 2 to 3 s each on 4 vCPUs (AMD EPYC), summing to 11 s.", "HSE06+SOC single point with band energies, 8 runs (20 atoms, 12 k-points, light settings): from 63 s (bands at 6 k-points) to 84 s (bands at 9 k-points) on 32 vCPUs, summing to 9.4 min.", "r²SCAN+SOC single point with band energies, 16 runs (20 atoms, 224 k-points): from 77 s to 8.2 min (both of those: bands at 56 k-points) on 16 vCPUs (Intel Xeon), summing to 51 min.", "BoltzTraP2, band interpolation and Boltzmann transport, 3 runs (20 atoms, 39 bands): from 84 s to 3.4 min (both of those: 1,539 irreducible k-points) on 4 vCPUs, summing to 6.5 min.", "BoltzTraP2, band interpolation and search for valleys (20 atoms, 39 bands, 650 irreducible k-points): 14 s on 4 vCPUs (Intel Xeon).", "Together these used 25 vCPU-hours."]}}